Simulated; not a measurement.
{"fragment": "cyclo[CCHCHCHCHCH]", "formula": "C6H5", "face": "TiN(100)", "about": "Part of a network of reactions for the thermal atomic layer deposition of TiN on itself. The slab was cut from the crystal at rev-vdW-DF2's lattice (a = 4.230 Å), and is 6.4 Å thick, with its lowest 50% of atoms held and N and Ti outermost. In rev-vdW-DF2 it had the lowest surface energy of 6 endings with the film's own formula, of 6 low-index faces that aren't polar, each in its smallest cell. In rev-vdW-DF2's tests of this slab with Cl, CO and an adatom, a finer k-mesh than the energies' moved an energy of adsorption by up to 0.03 eV (1.4%), a wider cell (where the site was the same) by 0.010 eV (0.5%), and more held layers by 0.12 eV (6.2%), where the percentages are of those energies' mean size. Its low work function can bring the program's warning of density in the vacuum, but 7.5 Å more vacuum moved the energies of NH₃, NH₂ and Br by under 0.001 eV (0.1% of their binding). Vibrations are taken on a rigid slab, so by the reduced mass the stretch of a bond to one of its N, other than H's, can be a quarter or more too low.", "method": "Plane-wave PAW DFT. rev-vdW-DF2 made the structures and vibrations, from starts that learned potentials proposed, and r²SCAN+rVV10, optB88-vdW and RPBE are single points on those structures. optB88-vdW is close kin to rev-vdW-DF2, so their agreement shows little, and RPBE has no dispersion, so it binds large fragments too weakly. A star marks what is adsorbed. Each fragment is alone in its cell on a clean face, where a film that grows is crowded and rough. Energies are electronic, with no zero-point energy unless they say so. The slab is Ti48N48, with its lowest 48 atoms held, in a cell of 1.07 nm² by 25 Å, with a dipole correction. Its k-mesh is 2×2 shifted for structures and 3×3 for energies, which are extrapolated from a Gaussian smearing of 0.2 eV. Each energy had a search for lower electronic states. rev-vdW-DF2's also tested for a magnet, and the other methods have spin only where it found one. Free molecules and solids were relaxed in rev-vdW-DF2 too, in cells and meshes of their own, and each method has one cutoff for them and the slab. Atoms count as bonded within 1.22 times the sum of their covalent radii plus 0.1 Å, and hollows of different stacking aren't told apart. Wavenumbers are with the slab held still, so by the reduced mass the stretch of a bond to one of its atoms is too low, by up to about half where that atom is much the lighter.", "search": "The learned potential PET-MAD relaxed 112 starts, which were made by docking it at random sites. It then tried 96 changes to the lowest. Another learned potential relaxed 144 more starts. DFT relaxed 2 of the proposed structures.", "known_errors": ["Against 9 binding energies of H, O and small molecules on Ru, Rh and Ir, derived from measurements, the mean absolute error was 0.33 eV (29% of the mean size) in rev-vdW-DF2, 0.49 (43%) in r²SCAN+rVV10, 0.33 (29%) in optB88-vdW and 0.29 (25%) in RPBE. In rev-vdW-DF2, all of them were too strong. RPBE's error is mostly that of NH₃ and two alkanes, which it binds too weakly or not at all. In rev-vdW-DF2, 7 differences between them of over 0.2 eV (0.61 on average) were 25% off, and 100% had the right sign. So rev-vdW-DF2 missed our pass mark (0.2 eV and 25%, with differences under 50% off and 85% right in sign). Trends between faces are barely tested. No measured case had a halogen, a precursor or a large ligand, or was on Mo or a compound.", "A random 75 early fragments were searched again, about three times as hard and from another seed. In rev-vdW-DF2 that found a state over 0.1 eV lower (3% of a mean formation energy) in 6 of them, by at most 0.8 eV. The larger ones among them had had about 50 to 65 starts on PET-MAD, where later ones have 112."], "first_starts_that_became_something_else_on_PET-MAD": {"CHCHCHCHCHC*": 1}, "formation_energy_eV": {"reaction": "6 CH4(g) → cyclo[CCHCHCHCHCH]* + 9.5 H2(g)", "rev-vdW-DF2": 6.62, "r²SCAN+rVV10": 7.33, "optB88-vdW": 6.39, "RPBE": 7.82, "range": "1.43 eV, 20% of their mean size (0.94 eV without RPBE)", "signs": "agree"}, "in_rev-vdW-DF2": {"bonded": "C to 1 Ti", "bonds_to_the_slab_Å": {"C1–Ti(s)": [2.18]}, "own_bonds_Å": {"C1–C2": 1.41, "C2–C4": 1.4, "C4–C6": 1.4, "C6–C8": 1.4, "C1–C10": 1.41, "C8–C10": 1.4}, "bader_charge_e": -0.59, "bader_charges_e": {"C1": -0.34, "C2": -0.04, "C4": -0.03, "C6": -0.03, "C8": -0.03, "C10": -0.04}, "work_function_eV": {"clean": 3.17, "with_it": 3.74}, "d_band_centre_of_the_bonded_atoms_when_clean_eV": 0.79, "largest_move_of_a_slab_atom_Å": 0.22, "wavenumbers_cm-1": "20 34 49 127 170 174 372 435 615 632 675 709 813 863 932 961 987 1005 1047 1060 1146 1169 1266 1311 1405 1444 1547 1554 2955 2958 3059 3065 3090", "structure_Å": "C1 0.00 0.00 2.25; C2 -0.85 -0.83 3.01; H3 -1.57 -1.49 2.49; C4 -0.85 -0.84 4.40; H5 -1.53 -1.50 4.95; C6 0.02 0.00 5.11; H7 0.02 0.00 6.20; C8 0.87 0.84 4.40; H9 1.56 1.50 4.93; C10 0.86 0.83 3.00; H11 1.57 1.49 2.48; Ti(s) -0.01 0.00 0.07"}, "run_times": ["a search for a fragment's poses with the learned potential PET-MAD (107 atoms): 1,188 s on 16 vCPUs (Intel Xeon).", "relaxations with a learned potential, and not DFT (107 atoms): 20 s on one shared H100.", "rev-vdW-DF2 relaxation of a slab, 3 runs (96 to 107 atoms): 72 to 325 s each on 16 vCPUs (AMD EPYC, Intel Xeon).", "rev-vdW-DF2 single point on a slab, with a search for lower electronic states, 3 runs (96 to 107 atoms): 53 to 629 s each on 16 vCPUs (AMD EPYC, Intel Xeon).", "r²SCAN+rVV10 single point on a slab, with a search for lower electronic states, 2 runs (96 to 107 atoms): 141 to 302 s each on 16 vCPUs (AMD EPYC, Intel Xeon).", "optB88-vdW single point on a slab, with a search for lower electronic states, 2 runs (96 to 107 atoms): 53 to 67 s each on 16 vCPUs (AMD EPYC, Intel Xeon).", "RPBE single point on a slab, with a search for lower electronic states, 2 runs (96 to 107 atoms): 41 to 125 s each on 16 vCPUs (AMD EPYC, Intel Xeon).", "rev-vdW-DF2 force constants of an adsorbate by finite differences in the DFT code, 2 runs (107 atoms): 586 to 1,079 s each on 16 vCPUs (AMD EPYC, Intel Xeon)."]}